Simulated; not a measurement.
{"subject": "A step of wet etching: the Si–N bond of Si(NH₂)₃–NHSiH₃, attacked in water by HF₂⁻, with 3 further water molecules", "context": "The cluster is a free molecule that stands for one site of silicon nitride, with no lattice to hold it. The etchant is met in buffered and dilute HF. Clusters and etchants are crossed systematically, so this needn't be a workable etch, and one step's rate isn't a film's etch rate.", "cluster_smiles": "N[Si:1](N)(N)[NH:2][SiH3]", "etchant_smiles": "[F-:3].F", "numbered_atoms": "1 is the centre, 2 leaves it, and 3 or an atom like it attacks. Protons on N, O, S and halogens are free to move, so the names are of the starting forms.", "total_charge": -1, "method": {"search": "A learned potential (OrbMol-v2), with a correction for the solvent that we fitted to DFT, searched at random for the complexes, intermediates and saddles, with protons passing directly or by way of the other molecules. It kept only paths on which the named etchant breaks the named bond, though a water may bind the centre too, and which leave the cluster's other bonds whole. So an attack by another of the molecules, on another bond or on a capping group may be faster. Most of that search ran on a quicker network that we taught to copy the potential, which then refined the lowest. All structures are closed shells, so no path by way of radicals, or of the solid's own electrons and holes, was searched.", "structures_and_vibrations": "B3LYP-D4 in PySCF, in a C-PCM continuum of water with SMD's radii (but at least 2 Å for metals), then converged the lowest candidates, followed each saddle downhill to both its ends by relaxations in short steps, and gave the vibrations, by differences of its forces. Its basis is def2-SVP on H to F, and def2-TZVP on heavier atoms without the main groups' f functions, with diffuse functions on N, chalcogens and halogens. Every structure, vibration and energy here is from DFT or beyond. ", "energies": "Final energies are single points by PySCF, in the def2-TZVPD basis with density fitting, in SMD's continuum of water at 25 °C, with SMD18's radii for Br and I and at least 2 Å for each metal. Elements past Kr have def2's scalar-relativistic core potentials, and there is no other relativity, no spin–orbit coupling and no counterpoise correction. The second continuum is C-PCM, with 1.2 times the van der Waals radii (1.32 Å for H, and at least 2.4 Å for metals) and no surface tensions. The values in a vacuum are on the same structures. There most ions with two or more negative charges don't bind their last electrons, which only the basis holds in. CCSD(T) is a composite estimate of its basis limit in a vacuum, with ωB97M-V's solvation energy added: Hartree–Fock in quadruple zeta, MP2's correlation extrapolated from triple and quadruple zeta (both by PySCF), and Psi4's DLPNO-CCSD(T) less its local MP2 in triple zeta, with its normal cut-offs, but for a tight one on pairs and looser ones on triples. The bases are jun-cc-pV(n+d)Z for H, B to F and Al to Cl, cc-pwCVnZ for the d block, and aug-cc-pwCVnZ less its highest diffuse shell for the heavier p block, with core potentials from Cu on. The d block's outer cores and the heavier p block's d shells are correlated, and other cores are frozen. On 14 small reactions of ours, the local approximation was 0.014 eV (0.6% of their mean size) from canonical CCSD(T) on average, and at most 0.04 eV (3%), and bound every complex a little too weakly.", "charges_and_bond_orders": "Charges, Wiberg's bond orders (both in intrinsic atomic orbitals) and frontier levels are ωB97M-V's in SMD. Atoms are numbered by their lines in that point's own structure, and angles are in degrees.", "free_energies": "A free energy adds to each method's energy the zero-point and thermal terms of a rigid rotor and harmonic oscillator, with Grimme's free-rotor entropy for soft modes, at 1 mol/L. Each state is the lowest arrangement that was found for it, with no symmetry number or entropy of conformers, so values are for one bond. Changes of conformer and of hydrogen bonds, the moves of protons away from an intermediate's centre or within the reactants' and products' complexes, and a metal's uptake of water are all taken to be fast.", "barriers_and_rates": "The barrier is the largest rise in free energy along the path, from the separate reactants, their complex, or any intermediate that is reached before that rise's top. B3LYP-D4, with estimated thermal terms, judges which minima off the path are so reached. But where such a minimum seemed deep enough to raise the barrier, and its way in lay within about 30 kJ/mol of that top, ωB97M-V at 25 °C settles it for all methods. Every method's barrier is along the path that is lowest by ωB97M-V, which needn't be its own lowest. Rates are Eyring's, with no tunnelling or recrossing. The continuum is that of pure water at 25 °C at every temperature, which is a rough stand-in for a hot or concentrated bath, and its own entropy is counted in the energy. Bringing molecules together costs a gas's entropy here, so a barrier from the separate reactants probably grows too fast with temperature, by roughly 15 kJ/mol in 100 K, and these rates give no reliable activation energy."}, "known_errors": "These calculations missed their check against measurements, in every method. On 31 measured rates of molecules in water, ωB97M-V's barriers are 13 kJ/mol (17%) off on average, which is over a hundredfold in rate. It orders 49 of 53 clearly different pairs of molecules' rates rightly, but its differences are about as far off as the measured ones are large. Against 19 etch rates of Si, Ge and their compounds, each taken as one site's barrier, it's 27 kJ/mol (30%) off, and orders only 16 of 21 clear pairs rightly, so it doesn't predict selectivities. Its 22 activation energies are 30 kJ/mol (51%) too low on average. No molecule tested an oxidation, fluoride's attack on Si, or any bond of Si or Ge but Si–O, and nothing tested HfO₂, ZrO₂, a low-k film or any III–V compound but AlN. For Si–N bonds, ωB97M-V's barriers are 38 kJ/mol (40%) too low on average against six etch rates of silicon nitride, and they wrongly make it faster than silica in dilute HF. In our own tests, three new searches in place of the one, with an earlier and less thorough way of following them up, moved 102 barriers by 4 kJ/mol (6%) on average, 13 of them by over 10, and by at most 26. Converging and vibrating the structures again in a triple-zeta basis on every atom moved 21 smaller cases' barriers by 1.2 kJ/mol (1.4%) on average, and by at most 4. The forces leave out the grid's response. Adding it, on a finer grid, moved 34 structures' free energies by 0.3 kJ/mol on average (0.4% of a typical barrier), and by at most 3.", "separate_reactants": {"about": "The zero of every level is the cluster alone at 1 mol/L, and the etchant together with its waters at 1 mol/L, each in the continuum. The etchant's waters are arranged as in a further search, for forms with fewer hydrogen bonds, whose softer vibrations lower the free energy. ", "cluster": {"centre": "Si2", "centre's_charge": 1.74, "centre's_neighbours": [{"atoms": "Si2–N5", "group": "NH(Si), which leaves", "length_ang": 1.733, "bond_order": 0.74, "charge": -1.2, "hydrogen_bonds_accepted": 0}, {"atoms": "Si2–N1", "group": "NH₂", "length_ang": 1.723, "bond_order": 0.79, "charge": -1.05, "hydrogen_bonds_accepted": 0, "angle_from_the_leaving_atom": 103}, {"atoms": "Si2–N3", "group": "NH₂", "length_ang": 1.719, "bond_order": 0.81, "charge": -1.06, "hydrogen_bonds_accepted": 0, "angle_from_the_leaving_atom": 121}, {"atoms": "Si2–N4", "group": "NH₂", "length_ang": 1.72, "bond_order": 0.81, "charge": -1.05, "hydrogen_bonds_accepted": 0, "angle_from_the_leaving_atom": 104}], "highest_filled_eV": -9.282, "lowest_empty_eV": 0.824}, "etchant_with_its_waters": {"molecules": "HF₂⁻ + 3 H₂O", "highest_filled_eV": -11.33, "imaginary_modes_counted_as_real_per_cm": ["52i"]}}, "mechanism": "associative: the centre takes a new group, and the bond breaks afterwards", "lowest_path_found": [{"point": "the reactants' complex", "molecules": "Si₂H₁₁N₄⁺ + 2 F⁻ + 3 H₂O", "free_energy_at_25_C_kJ_per_mol": {"ωB97M-V": 28.9, "PBE0-D3(BJ)": 19.3, "r²SCAN-D4": 15.7, "LC-ωPBE-D3(BJ)": 24.8, "CCSD(T)": 37.9, "ωB97M-V in C-PCM": 38.3}, "energy_without_thermal_terms_by_ωB97M-V_kJ_per_mol": -51.0, "centre": "Si2", "centre's_charge": 1.77, "centre's_neighbours": [{"atoms": "Si2–N5", "group": "NH(Si), which leaves", "length_ang": 1.702, "bond_order": 0.81, "charge": -1.2, "hydrogen_bonds_accepted": 0}, {"atoms": "Si2–N1", "group": "NH₃", "length_ang": 1.822, "bond_order": 0.57, "charge": -0.83, "hydrogen_bonds_accepted": 0, "angle_from_the_leaving_atom": 107}, {"atoms": "Si2–N3", "group": "NH₂", "length_ang": 1.692, "bond_order": 0.87, "charge": -1.04, "hydrogen_bonds_accepted": 0, "angle_from_the_leaving_atom": 111}, {"atoms": "Si2–N4", "group": "NH₂", "length_ang": 1.711, "bond_order": 0.82, "charge": -1.02, "hydrogen_bonds_accepted": 1, "angle_from_the_leaving_atom": 116}]}, {"point": "saddle 1", "what": "Between the two ends of its descents, Si2–F7 forms.", "unstable_mode_per_cm": "116i", "that_mode_mostly_changes": ["Si2–F7"], "free_energy_at_25_C_kJ_per_mol": {"ωB97M-V": 37.1, "PBE0-D3(BJ)": 40.4, "r²SCAN-D4": 28.5, "LC-ωPBE-D3(BJ)": 40.1, "CCSD(T)": 48.0, "ωB97M-V in C-PCM": 51.6}, "energy_without_thermal_terms_by_ωB97M-V_kJ_per_mol": -52.2, "centre": "Si2", "centre's_charge": 1.75, "centre's_neighbours": [{"atoms": "Si2–N5", "group": "NH(Si), which leaves", "length_ang": 1.71, "bond_order": 0.81, "charge": -1.18, "hydrogen_bonds_accepted": 0}, {"atoms": "Si2–N1", "group": "NH₃", "length_ang": 1.845, "bond_order": 0.54, "charge": -0.8, "hydrogen_bonds_accepted": 0, "angle_from_the_leaving_atom": 108}, {"atoms": "Si2–N3", "group": "NH₂", "length_ang": 1.697, "bond_order": 0.87, "charge": -1.03, "hydrogen_bonds_accepted": 0, "angle_from_the_leaving_atom": 121}, {"atoms": "Si2–N4", "group": "NH₂", "length_ang": 1.743, "bond_order": 0.77, "charge": -1.02, "hydrogen_bonds_accepted": 1, "angle_from_the_leaving_atom": 110}, {"atoms": "Si2–F7", "group": "F", "length_ang": 2.418, "bond_order": 0.13, "charge": -0.68, "hydrogen_bonds_accepted": 2, "angle_from_the_leaving_atom": 77}]}, {"point": "intermediate 1", "what": "an adduct", "molecules": "Si₂H₁₁N₄F + F⁻ + 3 H₂O", "free_energy_at_25_C_kJ_per_mol": {"ωB97M-V": -14.7, "PBE0-D3(BJ)": -15.2, "r²SCAN-D4": -26.0, "LC-ωPBE-D3(BJ)": -12.0, "CCSD(T)": -10.2, "ωB97M-V in C-PCM": -5.1}, "energy_without_thermal_terms_by_ωB97M-V_kJ_per_mol": -111.4, "centre": "Si2", "centre's_charge": 1.76, "centre's_neighbours": [{"atoms": "Si2–N5", "group": "NH(Si), which leaves", "length_ang": 1.743, "bond_order": 0.74, "charge": -1.18, "hydrogen_bonds_accepted": 0}, {"atoms": "Si2–N1", "group": "NH₂", "length_ang": 1.752, "bond_order": 0.74, "charge": -1.01, "hydrogen_bonds_accepted": 1, "angle_from_the_leaving_atom": 122}, {"atoms": "Si2–N3", "group": "NH₂", "length_ang": 1.758, "bond_order": 0.73, "charge": -1.01, "hydrogen_bonds_accepted": 1, "angle_from_the_leaving_atom": 119}, {"atoms": "Si2–N4", "group": "NH₃", "length_ang": 2.003, "bond_order": 0.42, "charge": -0.78, "hydrogen_bonds_accepted": 0, "angle_from_the_leaving_atom": 90}, {"atoms": "Si2–F7", "group": "F", "length_ang": 1.733, "bond_order": 0.46, "charge": -0.65, "hydrogen_bonds_accepted": 0, "angle_from_the_leaving_atom": 90}]}, {"point": "saddle 2", "what": "Between the two ends of its descents, H25 moves from O10 to N5.", "unstable_mode_per_cm": "251i", "that_mode_mostly_changes": ["O10–H25", "N5–H25"], "free_energy_at_25_C_kJ_per_mol": {"ωB97M-V": 38.6, "PBE0-D3(BJ)": 33.9, "r²SCAN-D4": 20.1, "LC-ωPBE-D3(BJ)": 37.5, "CCSD(T)": 45.8, "ωB97M-V in C-PCM": 45.4}, "energy_without_thermal_terms_by_ωB97M-V_kJ_per_mol": -43.0, "note": "By ωB97M-V, with the thermal terms, it lies under a neighbouring minimum, and so is no barrier from that side.", "centre": "Si2", "centre's_charge": 1.76, "centre's_neighbours": [{"atoms": "Si2–N5", "group": "NH₂(Si), which leaves", "length_ang": 1.837, "bond_order": 0.55, "charge": -1.04, "hydrogen_bonds_accepted": 0}, {"atoms": "Si2–N1", "group": "NH₂", "length_ang": 1.715, "bond_order": 0.83, "charge": -1.04, "hydrogen_bonds_accepted": 0, "angle_from_the_leaving_atom": 116}, {"atoms": "Si2–N3", "group": "NH₂", "length_ang": 1.717, "bond_order": 0.82, "charge": -1.04, "hydrogen_bonds_accepted": 0, "angle_from_the_leaving_atom": 114}, {"atoms": "Si2–N4", "group": "NH₃", "length_ang": 1.979, "bond_order": 0.44, "charge": -0.78, "hydrogen_bonds_accepted": 0, "angle_from_the_leaving_atom": 87}, {"atoms": "Si2–F8", "group": "F", "length_ang": 1.724, "bond_order": 0.47, "charge": -0.64, "hydrogen_bonds_accepted": 0, "angle_from_the_leaving_atom": 91}], "other_changing_bonds": [{"atoms": "N5–H25", "length_ang": 1.158, "bond_order": 0.57}, {"atoms": "O10–H25", "length_ang": 1.411, "bond_order": 0.28}]}, {"point": "intermediate 2", "what": "an adduct", "molecules": "Si₂H₁₂N₄F⁺ + F⁻ + OH⁻ + 2 H₂O", "free_energy_at_25_C_kJ_per_mol": {"ωB97M-V": 42.5, "PBE0-D3(BJ)": 38.9, "r²SCAN-D4": 25.9, "LC-ωPBE-D3(BJ)": 42.0, "CCSD(T)": 49.2, "ωB97M-V in C-PCM": 50.0}, "energy_without_thermal_terms_by_ωB97M-V_kJ_per_mol": -43.2, "centre": "Si2", "centre's_charge": 1.77, "centre's_neighbours": [{"atoms": "Si2–N5", "group": "NH₂(Si), which leaves", "length_ang": 1.85, "bond_order": 0.54, "charge": -1.02, "hydrogen_bonds_accepted": 0}, {"atoms": "Si2–N1", "group": "NH₂", "length_ang": 1.713, "bond_order": 0.83, "charge": -1.04, "hydrogen_bonds_accepted": 0, "angle_from_the_leaving_atom": 116}, {"atoms": "Si2–N3", "group": "NH₂", "length_ang": 1.715, "bond_order": 0.82, "charge": -1.04, "hydrogen_bonds_accepted": 0, "angle_from_the_leaving_atom": 113}, {"atoms": "Si2–N4", "group": "NH₃", "length_ang": 1.969, "bond_order": 0.45, "charge": -0.79, "hydrogen_bonds_accepted": 0, "angle_from_the_leaving_atom": 87}, {"atoms": "Si2–F8", "group": "F", "length_ang": 1.723, "bond_order": 0.47, "charge": -0.64, "hydrogen_bonds_accepted": 0, "angle_from_the_leaving_atom": 90}]}, {"point": "saddle 3", "what": "Between the two ends of its descents, H24 moves from N3 to O9.", "unstable_mode_per_cm": "461i", "that_mode_mostly_changes": ["O9–H24", "N3–H24"], "free_energy_at_25_C_kJ_per_mol": {"ωB97M-V": 50.3, "PBE0-D3(BJ)": 42.3, "r²SCAN-D4": 31.2, "LC-ωPBE-D3(BJ)": 47.6, "CCSD(T)": 58.0, "ωB97M-V in C-PCM": 62.1}, "energy_without_thermal_terms_by_ωB97M-V_kJ_per_mol": -34.9, "centre": "Si2", "centre's_charge": 1.77, "centre's_neighbours": [{"atoms": "Si2–N5", "group": "NH₂(Si), which leaves", "length_ang": 2.019, "bond_order": 0.41, "charge": -0.97, "hydrogen_bonds_accepted": 0}, {"atoms": "Si2–N1", "group": "NH₂", "length_ang": 1.733, "bond_order": 0.79, "charge": -1.01, "hydrogen_bonds_accepted": 1, "angle_from_the_leaving_atom": 90}, {"atoms": "Si2–N3", "group": "NH₃", "length_ang": 1.832, "bond_order": 0.57, "charge": -0.86, "hydrogen_bonds_accepted": 0, "angle_from_the_leaving_atom": 86}, {"atoms": "Si2–N4", "group": "NH₂", "length_ang": 1.712, "bond_order": 0.84, "charge": -1.03, "hydrogen_bonds_accepted": 0, "angle_from_the_leaving_atom": 90}, {"atoms": "Si2–F7", "group": "F", "length_ang": 1.712, "bond_order": 0.49, "charge": -0.66, "hydrogen_bonds_accepted": 0, "angle_from_the_leaving_atom": 177}], "other_changing_bonds": [{"atoms": "N3–H24", "length_ang": 1.183, "bond_order": 0.55}, {"atoms": "O9–H24", "length_ang": 1.354, "bond_order": 0.32}]}, {"point": "intermediate 3", "what": "an adduct", "molecules": "Si₂H₁₁N₄F + F⁻ + 3 H₂O", "free_energy_at_25_C_kJ_per_mol": {"ωB97M-V": 18.3, "PBE0-D3(BJ)": 16.9, "r²SCAN-D4": 8.7, "LC-ωPBE-D3(BJ)": 20.2, "CCSD(T)": 24.2, "ωB97M-V in C-PCM": 29.5}, "energy_without_thermal_terms_by_ωB97M-V_kJ_per_mol": -71.1, "centre": "Si2", "centre's_charge": 1.76, "centre's_neighbours": [{"atoms": "Si2–N5", "group": "NH₂(Si), which leaves", "length_ang": 2.09, "bond_order": 0.36, "charge": -0.96, "hydrogen_bonds_accepted": 0}, {"atoms": "Si2–N1", "group": "NH₂", "length_ang": 1.752, "bond_order": 0.74, "charge": -1.01, "hydrogen_bonds_accepted": 1, "angle_from_the_leaving_atom": 89}, {"atoms": "Si2–N3", "group": "NH₂", "length_ang": 1.76, "bond_order": 0.72, "charge": -1.01, "hydrogen_bonds_accepted": 1, "angle_from_the_leaving_atom": 86}, {"atoms": "Si2–N4", "group": "NH₂", "length_ang": 1.723, "bond_order": 0.81, "charge": -1.04, "hydrogen_bonds_accepted": 0, "angle_from_the_leaving_atom": 88}, {"atoms": "Si2–F7", "group": "F", "length_ang": 1.715, "bond_order": 0.49, "charge": -0.66, "hydrogen_bonds_accepted": 0, "angle_from_the_leaving_atom": 178}]}, {"point": "saddle 4", "what": "Between the two ends of its descents, Si2–N5 breaks.", "unstable_mode_per_cm": "78i", "that_mode_mostly_changes": ["Si2–N5"], "free_energy_at_25_C_kJ_per_mol": {"ωB97M-V": 22.0, "PBE0-D3(BJ)": 23.7, "r²SCAN-D4": 13.1, "LC-ωPBE-D3(BJ)": 29.7, "CCSD(T)": 30.3, "ωB97M-V in C-PCM": 32.4}, "energy_without_thermal_terms_by_ωB97M-V_kJ_per_mol": -59.9, "centre": "Si2", "centre's_charge": 1.84, "centre's_neighbours": [{"atoms": "Si2–N5", "group": "NH₂(Si), which leaves", "length_ang": 2.796, "bond_order": 0.1, "charge": -1.02, "hydrogen_bonds_accepted": 0}, {"atoms": "Si2–N1", "group": "NH₂", "length_ang": 1.727, "bond_order": 0.77, "charge": -1.02, "hydrogen_bonds_accepted": 1, "angle_from_the_leaving_atom": 76}, {"atoms": "Si2–N3", "group": "NH₂", "length_ang": 1.711, "bond_order": 0.82, "charge": -1.05, "hydrogen_bonds_accepted": 0, "angle_from_the_leaving_atom": 81}, {"atoms": "Si2–N4", "group": "NH₂", "length_ang": 1.734, "bond_order": 0.76, "charge": -1.02, "hydrogen_bonds_accepted": 1, "angle_from_the_leaving_atom": 81}, {"atoms": "Si2–F7", "group": "F", "length_ang": 1.649, "bond_order": 0.58, "charge": -0.61, "hydrogen_bonds_accepted": 0, "angle_from_the_leaving_atom": 178}]}, {"point": "the products' complex", "molecules": "SiH₆N₃F₂⁻ + SiH₅N + 3 H₂O", "free_energy_at_25_C_kJ_per_mol": {"ωB97M-V": -19.3, "PBE0-D3(BJ)": -15.1, "r²SCAN-D4": -27.6, "LC-ωPBE-D3(BJ)": -8.6, "CCSD(T)": -17.5, "ωB97M-V in C-PCM": -15.6}, "energy_without_thermal_terms_by_ωB97M-V_kJ_per_mol": -104.9, "centre": "Si2", "centre's_charge": 1.82, "centre's_neighbours": [{"atoms": "Si2–N5", "group": "NH₂(Si), which leaves", "length_ang": 4.227, "bond_order": 0, "charge": -1.02, "hydrogen_bonds_accepted": 1}, {"atoms": "Si2–N1", "group": "NH₂", "length_ang": 1.756, "bond_order": 0.74, "charge": -1.02, "hydrogen_bonds_accepted": 1}, {"atoms": "Si2–N3", "group": "NH₂", "length_ang": 1.758, "bond_order": 0.72, "charge": -1.01, "hydrogen_bonds_accepted": 1}, {"atoms": "Si2–N4", "group": "NH₂", "length_ang": 1.764, "bond_order": 0.71, "charge": -1.0, "hydrogen_bonds_accepted": 1}, {"atoms": "Si2–F7", "group": "F", "length_ang": 1.741, "bond_order": 0.46, "charge": -0.68, "hydrogen_bonds_accepted": 0}, {"atoms": "Si2–F8", "group": "F", "length_ang": 1.76, "bond_order": 0.43, "charge": -0.66, "hydrogen_bonds_accepted": 1}]}], "another_path": {"mechanism": "associative: the centre takes a new group, and the bond breaks afterwards", "points": ["the reactants' complex", "saddle 1", "intermediate 1", {"point": "saddle 5", "what": "Between the two ends of its descents, H17 moves from N4 to O10 and H25 moves from O10 to N5.", "unstable_mode_per_cm": "1049i", "that_mode_mostly_changes": ["O10–H17", "N4–H17"], "free_energy_at_25_C_kJ_per_mol": {"ωB97M-V": 60.3, "PBE0-D3(BJ)": 52.4, "r²SCAN-D4": 39.9, "LC-ωPBE-D3(BJ)": 57.8, "CCSD(T)": 68.4, "ωB97M-V in C-PCM": 69.7}, "energy_without_thermal_terms_by_ωB97M-V_kJ_per_mol": -20.8, "centre": "Si2", "centre's_charge": 1.76, "centre's_neighbours": [{"atoms": "Si2–N5", "group": "NH₂(Si), which leaves", "length_ang": 1.887, "bond_order": 0.51, "charge": -0.98, "hydrogen_bonds_accepted": 0}, {"atoms": "Si2–N1", "group": "NH₂", "length_ang": 1.743, "bond_order": 0.77, "charge": -1.0, "hydrogen_bonds_accepted": 1, "angle_from_the_leaving_atom": 115}, {"atoms": "Si2–N3", "group": "NH₂", "length_ang": 1.716, "bond_order": 0.84, "charge": -1.03, "hydrogen_bonds_accepted": 0, "angle_from_the_leaving_atom": 115}, {"atoms": "Si2–N4", "group": "NH₃", "length_ang": 1.878, "bond_order": 0.55, "charge": -0.89, "hydrogen_bonds_accepted": 0, "angle_from_the_leaving_atom": 87}, {"atoms": "Si2–F8", "group": "F", "length_ang": 1.747, "bond_order": 0.45, "charge": -0.65, "hydrogen_bonds_accepted": 0, "angle_from_the_leaving_atom": 87}], "other_changing_bonds": [{"atoms": "N4–H17", "length_ang": 1.27, "bond_order": 0.47}, {"atoms": "O10–H17", "length_ang": 1.246, "bond_order": 0.41}, {"atoms": "O10–H25", "length_ang": 1.906, "bond_order": 0.08}]}, "intermediate 3", "saddle 4", "the products' complex"]}, "net_reaction": {"about": "That bond's reaction with the neutral reagent, between separate molecules in the continuum with no explicit water, each at 1 mol/L but for water, which is pure. Against eight measured equilibria, ωB97M-V's net reactions are 28 kJ/mol (109%) too favourable for the four in which HF replaces a borate's OH, and 6 (47%) off on average for the rest. Against the NBS tables (Wagman et al., J. Phys. Chem. Ref. Data 11, Suppl. 2, 1982), ωB97M-V in SMD hydrates a lone HF 14 kJ/mol (43%) too weakly, and a water 4 kJ/mol (16%) too strongly, which by itself makes the side with HF too high.", "smiles": "F + N[Si](N)(N)N[SiH3] >> N[SiH3] + N[Si](N)(N)F", "free_energy_at_25_C_kJ_per_mol": {"ωB97M-V": -86.1, "PBE0-D3(BJ)": -81.1, "r²SCAN-D4": -89.2, "LC-ωPBE-D3(BJ)": -81.9, "CCSD(T)": -83.0, "ωB97M-V in C-PCM": -86.6}, "energy_without_thermal_terms_by_ωB97M-V_kJ_per_mol": -73.3}, "starts_in_the_search": 10365, "series": ["Si–NHSiH₃, with NH₂ or OH on the centre, in which what changes is the number of OH groups on the centre", "Si–NHSiH₃, with NH₂ or F on the centre, in which what changes is the number of F groups on the centre", "Si–NHSiH₃, with NH₂ or H on the centre, in which what changes is the number of H groups on the centre", "Si–NHSiH₃, with NH₂ or CH₃ on the centre, in which what changes is the number of CH₃ groups on the centre", "Si–NHSiH₃, with NH₂ or SiH₃ on the centre, in which what changes is the number of SiH₃ groups on the centre", "Si–NHSiH₃, with NH₂ or OSiH₃ on the centre, in which what changes is the number of OSiH₃ groups on the centre", "Si(NH₂)–NHSiH₃, with NH₂ or NHSiH₃ on the centre, in which what changes is the number of NHSiH₃ groups on the centre", "Si(NH₂)₃ bound to N, in which what changes is the group that leaves", "Si(NH₂)₃ bound to SiH₃ through a bridge, in which what changes is the bridge", "Si(NH₂)₃–NHSiH₃ with each etchant"], "structures_ang": {"the separate cluster": ["N -0.501 1.489 0.628", "Si 0.413 0.029 0.599", "N 2.025 0.571 0.354", "N 0.536 -1.035 1.945", "N -0.399 -0.903 -0.616", "Si -1.293 -0.331 -1.976", "H -0.137 2.301 1.121", "H -1.515 1.454 0.710", "H 2.795 -0.093 0.399", "H 2.219 1.297 -0.332", "H -0.263 -1.604 2.216", "H 1.068 -0.753 2.766", "H -0.229 -1.908 -0.598", "H -1.598 -1.494 -2.849", "H -0.539 0.672 -2.774", "H -2.581 0.309 -1.592"], "the reactants' complex": ["N 0.976 -0.277 0.791", "Si -0.708 0.129 0.224", "N -1.056 -0.774 -1.165", "N -1.680 -0.383 1.535", "N -0.735 1.798 -0.108", "Si -1.582 3.068 0.703", "F 2.636 0.341 -1.188", "F 1.351 -2.913 0.752", "O 1.241 2.176 -2.333", "O -1.102 -3.312 1.574", "O 2.506 -2.309 -1.575", "H 1.126 -1.323 0.878", "H 1.685 0.045 0.070", "H -0.947 -1.786 -1.186", "H -0.948 -0.365 -2.090", "H -1.425 -0.111 2.485", "H -2.694 -0.347 1.426", "H -0.127 2.092 -0.889", "H -1.300 4.332 -0.020", "H -3.050 2.833 0.718", "H -1.155 3.221 2.120", "H 1.222 0.157 1.687", "H 0.856 1.793 -3.134", "H 1.804 1.446 -1.938", "H -1.396 -2.378 1.619", "H -0.161 -3.237 1.261", "H 2.584 -1.327 -1.490", "H 2.079 -2.589 -0.727"], "saddle 1": ["N 0.638 0.088 1.488", "Si -0.729 0.459 0.306", "N -1.238 -0.822 -0.685", "N -2.020 0.525 1.475", "N -0.450 2.017 -0.344", "Si 0.800 2.640 -1.368", "F 1.240 0.136 -1.060", "F 0.678 -2.514 1.923", "O 1.967 -2.420 -0.413", "O -1.835 -2.130 2.698", "O 1.051 -0.694 -3.531", "H 1.542 0.341 1.078", "H 0.538 0.598 2.373", "H -1.869 -1.523 -0.306", "H -0.652 -1.189 -1.426", "H -1.938 1.211 2.226", "H -2.966 0.580 1.097", "H -1.148 2.706 -0.064", "H 0.812 2.133 -2.761", "H 0.460 4.093 -1.484", "H 2.168 2.599 -0.798", "H 0.680 -0.951 1.721", "H 1.494 -2.538 0.448", "H 1.737 -1.503 -0.685", "H -1.971 -1.224 2.333", "H -0.907 -2.353 2.428", "H 0.799 0.075 -4.063", "H 1.120 -0.342 -2.604"], "intermediate 1": ["N -2.323 0.489 0.086", "Si -0.832 -0.279 -0.419", "N 0.205 -0.998 0.805", "N 0.122 1.447 -0.073", "N -0.288 -0.251 -2.075", "Si -0.617 -1.447 -3.270", "F -1.635 -1.788 -0.707", "F 0.553 1.441 2.659", "O 3.080 1.124 2.021", "O 2.836 -0.888 -0.008", "O -2.006 0.876 2.931", "H -3.179 -0.013 -0.143", "H -2.459 1.479 -0.116", "H 3.060 0.435 1.323", "H -0.075 -1.929 1.109", "H 1.079 1.428 -0.437", "H 0.211 1.622 0.950", "H 0.283 0.529 -2.394", "H -2.064 -1.618 -3.569", "H -0.077 -2.794 -2.942", "H 0.045 -1.000 -4.527", "H 0.378 -0.420 1.631", "H 2.127 1.241 2.282", "H -0.331 2.260 -0.498", "H 1.872 -1.025 0.244", "H 3.283 -1.709 0.247", "H -2.206 0.688 1.982", "H -1.039 1.100 2.909"], "saddle 2": ["N -1.537 1.864 -0.824", "Si 0.057 1.495 -0.310", "N 1.180 2.454 0.567", "N -0.668 0.823 1.404", "N 0.643 -0.217 -0.625", "Si 1.815 -0.521 -1.923", "F -1.359 -2.042 -0.938", "F 0.711 2.032 -1.812", "O -2.917 -1.032 0.819", "O 1.443 -1.143 1.629", "O 0.119 -3.363 0.856", "H -2.378 1.721 -0.275", "H -1.724 2.288 -1.727", "H 1.183 2.572 1.575", "H 1.808 3.097 0.097", "H -0.961 1.577 2.032", "H 0.058 0.267 1.885", "H -1.485 0.202 1.276", "H 2.224 -1.942 -1.795", "H 3.003 0.337 -1.731", "H 1.213 -0.321 -3.257", "H 0.670 -2.601 1.190", "H -3.597 -0.521 0.356", "H -2.354 -1.437 0.091", "H 1.079 -0.630 0.365", "H 2.409 -1.156 1.684", "H -0.456 -2.942 0.171", "H -0.178 -0.861 -0.779"], "intermediate 2": ["N -1.556 1.850 -0.813", "Si 0.046 1.495 -0.316", "N 1.184 2.457 0.533", "N -0.639 0.816 1.400", "N 0.639 -0.226 -0.643", "Si 1.840 -0.509 -1.930", "F -1.353 -2.005 -0.979", "F 0.675 2.013 -1.834", "O -2.896 -1.048 0.832", "O 1.376 -1.156 1.719", "O 0.113 -3.344 0.832", "H -2.383 1.736 -0.237", "H -1.755 2.291 -1.704", "H 1.223 2.562 1.541", "H 1.827 3.076 0.050", "H -0.904 1.565 2.046", "H 0.093 0.234 1.851", "H -1.469 0.208 1.284", "H 2.279 -1.918 -1.782", "H 2.999 0.383 -1.733", "H 1.227 -0.333 -3.262", "H 0.640 -2.576 1.202", "H -3.605 -0.557 0.391", "H -2.341 -1.432 0.089", "H 1.040 -0.623 0.304", "H 2.337 -1.175 1.840", "H -0.454 -2.920 0.143", "H -0.186 -0.865 -0.823"], "saddle 3": ["N -1.505 -1.317 1.091", "Si -0.555 0.103 1.385", "N 1.252 -0.154 1.224", "N -1.063 1.713 1.669", "N -0.527 0.479 -0.598", "Si -1.983 1.058 -1.455", "F -0.491 -0.236 3.063", "F 0.454 -1.596 -2.057", "O 2.139 1.605 -0.362", "O 2.727 -0.259 -2.231", "O 0.438 -3.203 -0.013", "H 0.239 1.166 -0.718", "H -1.977 -1.729 1.893", "H -2.089 -1.404 0.264", "H 1.469 -1.049 0.771", "H -1.096 2.457 0.982", "H -1.153 2.066 2.617", "H -0.173 -0.372 -1.111", "H -1.746 0.962 -2.913", "H -3.123 0.202 -1.067", "H -2.226 2.465 -1.072", "H 1.716 -0.176 2.136", "H 2.783 2.208 0.035", "H 1.744 0.687 0.551", "H 2.589 0.464 -1.560", "H 1.889 -0.786 -2.189", "H 0.499 -2.653 -0.842", "H -0.230 -2.701 0.506"], "intermediate 3": ["N -1.396 -1.370 1.306", "Si -0.404 0.071 1.404", "N 1.319 -0.138 1.108", "N -1.030 1.670 1.552", "N -0.566 0.288 -0.668", "Si -2.117 0.383 -1.535", "F -0.214 -0.076 3.103", "F 1.217 -1.548 -1.632", "O 2.436 2.126 0.017", "O 2.600 0.565 -2.378", "O 0.212 -3.363 -0.007", "H -0.026 1.140 -0.861", "H -1.752 -1.703 2.200", "H -2.143 -1.434 0.619", "H 1.565 -0.729 0.310", "H -1.253 2.051 2.466", "H -1.404 2.238 0.800", "H 0.026 -0.473 -1.083", "H -2.868 -0.862 -1.263", "H -2.862 1.560 -1.037", "H -1.870 0.514 -2.989", "H 1.839 -0.464 1.922", "H 2.015 1.346 0.496", "H 1.741 2.801 -0.014", "H 2.549 1.153 -1.595", "H 2.096 -0.248 -2.109", "H 0.635 -2.749 -0.662", "H -0.347 -2.747 0.529"], "saddle 4": ["N 0.085 -1.748 -0.008", "Si -0.622 -0.965 -1.375", "N 0.515 -0.305 -2.470", "N -2.118 -0.144 -1.071", "N 0.339 1.142 0.191", "Si -0.122 2.777 -0.145", "F -1.158 -2.252 -2.257", "F -0.293 -0.357 2.559", "O 2.311 -0.477 2.798", "O -2.774 -0.245 1.729", "O 2.839 -1.410 0.144", "H -0.069 -2.758 0.014", "H -0.117 -1.359 0.922", "H 0.265 -0.308 -3.458", "H 1.031 0.539 -2.240", "H -2.129 0.871 -1.151", "H -2.913 -0.516 -1.593", "H 1.337 0.949 0.093", "H 0.437 3.150 -1.469", "H 0.339 3.785 0.851", "H -1.605 2.843 -0.197", "H 0.042 0.750 1.098", "H 1.319 -0.428 2.738", "H 2.586 -0.764 1.902", "H -2.608 -0.239 0.755", "H -1.857 -0.287 2.109", "H 1.855 -1.538 0.008", "H 3.084 -0.707 -0.477"], "the products' complex": ["N -2.723 1.120 -0.500", "Si -1.210 0.517 -1.156", "N 0.274 1.204 -0.509", "N -1.104 -0.752 -2.377", "N 0.926 -1.294 2.010", "Si 1.249 -0.098 3.224", "F -1.243 1.740 -2.395", "F -1.181 -0.715 0.099", "O 1.590 -1.367 -2.557", "O -1.220 2.690 1.413", "O 2.911 -1.324 -0.079", "H 0.917 0.567 -0.047", "H -3.293 0.468 0.034", "H 0.799 1.804 -1.142", "H -0.481 2.294 0.886", "H -1.500 -1.655 -2.117", "H -1.428 -0.502 -3.310", "H 0.897 -2.262 2.338", "H 1.585 1.181 2.555", "H 0.122 0.166 4.163", "H 2.409 -0.568 4.021", "H 0.607 -1.150 -2.513", "H 1.634 -2.247 -2.958", "H -3.313 1.673 -1.119", "H -1.975 2.295 0.915", "H 0.117 -1.129 1.397", "H 2.234 -1.314 0.641", "H 2.399 -1.343 -0.919"], "saddle 5": ["N -1.307 1.604 -0.422", "Si 0.308 1.167 0.067", "N 1.516 2.103 0.847", "N -0.247 0.408 1.693", "N 0.862 -0.563 -0.442", "Si 1.917 -0.755 -1.880", "F -1.118 -2.311 -0.805", "F 0.888 1.708 -1.490", "O -2.323 -0.427 -2.203", "O 1.562 -1.226 2.278", "O -2.564 -1.684 1.254", "H -2.024 1.700 0.294", "H -1.403 2.343 -1.117", "H 1.633 2.156 1.854", "H 2.134 2.730 0.344", "H -0.452 1.112 2.407", "H 0.667 -0.378 2.092", "H -1.093 -0.169 1.605", "H 2.339 -2.177 -1.875", "H 3.113 0.099 -1.747", "H 1.146 -0.484 -3.106", "H -3.306 -1.179 0.891", "H -1.918 -1.218 -1.767", "H -2.016 0.306 -1.616", "H 1.329 -0.960 0.405", "H 2.352 -0.740 2.556", "H -2.025 -1.950 0.455", "H 0.029 -1.214 -0.572"]}, "run_times": ["search by a learned potential (OrbMol-v2) plus a model of solvation (28 atoms): 1,089 s on 32 vCPUs (AMD EPYC).", "convergence of saddles, with the descents to their ends, by B3LYP-D4 in C-PCM water, in PySCF, 5 runs (28 atoms): 571 to 743 s each on 8 vCPUs (AMD EPYC).", "relaxation of the lowest candidates by B3LYP-D4 in C-PCM water, in PySCF, 6 runs (28 atoms): 57 to 566 s each on 8 vCPUs (AMD EPYC, Intel Xeon).", "vibrations by B3LYP-D4 in C-PCM water, in PySCF, 11 runs (16 to 28 atoms): 174 to 1,248 s each on 16 vCPUs (AMD EPYC, Intel Xeon).", "search by a learned potential (OrbMol-v2) plus a model of solvation, 3 runs (11 to 16 atoms): 122 to 333 s each on 16 vCPUs (AMD EPYC).", "relaxation of the lowest candidates by B3LYP-D4 in C-PCM water, in PySCF, 5 runs (2 to 16 atoms): 12 to 183 s each on 4 vCPUs (AMD EPYC, Intel Xeon).", "vibrations by B3LYP-D4 in C-PCM water, in PySCF, 4 runs (2 to 12 atoms): 7 to 189 s each on 4 vCPUs (AMD EPYC).", "search by a learned potential (OrbMol-v2) plus a model of solvation, 2 runs (2 to 7 atoms): 11 to 22 s each on 4 vCPUs (AMD EPYC).", "def2-TZVPD single points in PySCF, in four functionals in SMD water, and in ωB97M-V also in C-PCM and a vacuum, 15 runs (2 to 28 atoms): 11 to 1,182 s each on 4 vCPUs (AMD EPYC, Intel Xeon)."]}